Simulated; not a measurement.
{"formula": "Ce4Si3S12", "space_group": "R3c", "property": "magnetic ground state among collinear orders", "method": {"name": "r²SCAN", "program": "dft", "known_error": "On compounds of Ce, Yb and the actinides in our tests, it told rightly whether a magnet has a net moment or is an antiferromagnet in 29 of 41, and gave moments to 30 of 43 that have no magnetic order."}, "notes": ["The moments are spins alone, and a site's is that within a sphere whose radius is about 0.4 of its atom's shortest bond.", "A label such as Ce1 counts that element's sites, in the structure's order.", "A real form can lie above another if it is made at high pressure or temperature. DFT can also misrank two forms, as r²SCAN puts rutile above anatase, and hcp Co above bcc.", "r²SCAN leaves the 4f electron of trivalent Ce at the Fermi level, which can make an insulator a metal. A partly filled 4f shell has several states in r²SCAN, and a calculation can end in one that is up to 0.1 eV per atom above the lowest.", "The moment on Ce is the spin alone, without the orbital moment, which opposes the spin and is usually larger."], "caution": "Some of these results are doubtful; see the notes after them.", "structure": {"cell": {"a": 19.297, "c": 8.015}, "sites": [["Ce", "6a", 0, 0, 0], ["Ce", "18b", 0.0035, 0.2319, 0.2083], ["Si", "18b", 0.1476, 0.4671, 0.3233], ["S", "18b", 0.0014, 0.268, 0.8479], ["S", "18b", 0.083, 0.2013, 0.5072], ["S", "18b", 0.1256, 0.06, 0.75], ["S", "18b", 0.1534, 0.3811, 0.1696]], "relaxed_in": "r²SCAN", "starting_structure": "a measured one from the Crystallography Open Database"}, "values": {"magnetic_order": "ferromagnetic", "kind_of_order_is_decided_in_this_method": false, "net_moment_μB_per_formula_unit": 4.0, "magnetisation_T": 0.11, "site_moments_μB": {"Ce1": 0.99, "Ce2": 0.99}, "list_of_orders": [{"order": "spins opposed in none of the Ce1–Ce1 pairs at 4.01 Å, none of the Ce2–Ce2 pairs at 4.36 Å, half of the Ce1–Ce2 pairs at 4.74 Å, all of the Ce2–Ce2 pairs at 5.91 Å, all at 6.06 Å and none at 6.36 Å", "energy_meV_per_magnetic_atom": -0.7}, {"order": "spins opposed in none of the Ce1–Ce1 pairs at 4.01 Å, none of the Ce2–Ce2 pairs at 4.36 Å, all of the Ce1–Ce2 pairs at 4.74 Å, none of the Ce2–Ce2 pairs at 5.91 Å, none at 6.06 Å and none at 6.36 Å", "energy_meV_per_magnetic_atom": -0.7}, {"order": "parallel spins", "energy_meV_per_magnetic_atom": 0}]}, "ground_state": {"method": "r²SCAN", "program": "dft", "energy_above_hull_meV_per_atom": 13}, "notes_on_the_results": {"notes": ["By their coarse meshes of k-points, the list's energies can be several meV off.", "The crystal lies 13 meV per atom above another structure of this formula, one built by analogy with a form of Gd₄Si₃S₁₂, in space group P2_1/c.", "The magnetic order is undecided, since the lowest states are too close to rank with confidence. One of them has a net moment of 2.0 μB per formula unit, and the values are for another. The pairs that S bridges at over 140° are Ce–S–Ce at 5.91 Å (152°) and 6.36 Å (141°).", "This is the lowest state found from 35 collinear starts. The list's distances and energies, per Ce, are from rougher runs with fewer k-points, on the structure relaxed from parallel spins. With the full k-points, and relaxed only where that promised a gain, the best other state (spins opposed in none of the Ce1–Ce1 pairs at 4.01 Å, 2/3 of Ce2–Ce2 at 4.36 Å, half of Ce1–Ce2 at 4.74 Å, 1/3 of Ce2–Ce2 at 5.91 Å, all at 6.06 Å and 2/3 at 6.36 Å) lies 0.5 meV per Ce higher. In the rougher runs, an opposed order at +0.6 meV per Ce has a gap in r²SCAN that is 0.11 eV wider than parallel spins'. The list leaves out further states, from +0.3 up.", "Beside the open 4f shell of trivalent Ce, the gap in r²SCAN usually opens at the 4f levels, and one of this size was typically a third of HSE06's in our tests."]}}